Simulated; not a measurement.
{"formula": "SrFe12O19", "space_group": "P6_3/mmc", "property": "electronic permittivity and Born charges", "method": {"name": "HSE06 perturbation theory, with the ions held, on the structure from r²SCAN+U (U = 2.5 eV on Fe), in its magnetic order", "program": "dft", "known_error": "In our tests of HSE06 on 15 magnetic insulators, beside four in which it gave no value or didn't finish, the electronic permittivity was typically 6% from the measured one, and no crystal's mean error was much over 10%, except in two compounds of Eu, whose values were 20 and 51% too high."}, "notes": ["The indices and the reflectance, at normal incidence, hold well below the gap and above the vibrations, and the polarisability is by Clausius and Mossotti's relation. A single permittivity is a mean over directions, and the single index and the reflectance follow from the mean electronic permittivity. The principal indices are listed lowest first, and the birefringence is their spread.", "Tensors have x along a and y in the plane of a and b, and a Born tensor is that of the atom at its site's listed position, with a row for each direction of the field. An element's sites are numbered in the structure's order.", "The structure's stability wasn't tested in HSE06.", "The remaining notes are on the crystal's structure and ground state.", "In our tests on oxides, the gap in r²SCAN with a U missed measured ones by 0.5 eV on average, and was about as often too wide as too narrow.", "r²SCAN+U can choose the wrong magnetic order, or give one to a crystal that really has none."], "caution": "Some of these results are doubtful; see the notes after them.", "values": {"electronic_permittivity": 5.56, "refractive_index": 2.36, "principal_refractive_indices": [2.263, 2.403, 2.403], "birefringence": 0.141, "reflectance_below_the_gap": 0.163, "electronic_polarisability_Å3_per_formula_unit": 50.0, "electronic_permittivity_tensor": [[5.78, 0, 0], [0, 5.78, 0], [0, 0, 5.12]], "born_charges_e": [{"site": "Sr", "mean": 2.68, "tensor": [[2.45, 0, 0], [0, 2.45, 0], [0, 0, 3.14]]}, {"site": "Fe1", "mean": 3.71, "tensor": [[3.74, 0, 0], [0, 3.74, 0], [0, 0, 3.66]]}, {"site": "Fe2", "mean": 3.73, "tensor": [[3.63, 0, 0], [0, 3.63, 0], [0, 0, 3.94]]}, {"site": "Fe3", "mean": 3.31, "tensor": [[3.45, 0, 0], [0, 3.45, 0], [0, 0, 3.04]]}, {"site": "Fe4", "mean": 4.48, "tensor": [[4.43, 0, 0], [0, 4.43, 0], [0, 0, 4.6]]}, {"site": "Fe5", "mean": 3.56, "tensor": [[3.7, 0, 0], [0, 4.11, 0.28], [0, 0.23, 2.85]]}, {"site": "O1", "mean": -2.47, "tensor": [[-2.46, 0, 0], [0, -2.46, 0], [0, 0, -2.48]]}, {"site": "O2", "mean": -2.3, "tensor": [[-1.94, 0, 0], [0, -1.94, 0], [0, 0, -3.0]]}, {"site": "O3", "mean": -2.71, "tensor": [[-1.59, 0, 0], [0, -4.06, 0], [0, 0, -2.5]]}, {"site": "O4", "mean": -2.43, "tensor": [[-2.04, 0, 0], [0, -3.24, 0.23], [0, 0.33, -2.0]]}, {"site": "O5", "mean": -2.47, "tensor": [[-2.67, 0, 0], [0, -2.63, -0.82], [0, -0.84, -2.11]]}]}, "structure": {"cell": {"a": 5.901, "c": 23.041}, "sites": [["Sr", "2c", "1/3", "2/3", 0.25], ["Fe", "2a", 0, 0, 0], ["Fe", "2b", 0, 0, 0.25], ["Fe", "4f", "1/3", "2/3", 0.5272], ["Fe", "4f", "1/3", "2/3", 0.6909], ["Fe", "12k", 0.1688, 0.3376, 0.1092], ["O", "4e", 0, 0, 0.1521], ["O", "4f", "1/3", "2/3", 0.0553], ["O", "6h", 0.8181, 0.6362, 0.25], ["O", "12k", 0.1569, 0.3138, 0.5526], ["O", "12k", 0.4957, 0.9914, 0.1514]], "relaxed_in": "r²SCAN+U (U = 2.5 eV on Fe)", "starting_structure": "a measured one from the Crystallography Open Database"}, "ground_state": {"method": "r²SCAN+U", "program": "dft", "energy_above_hull_meV_per_atom": 1, "magnetic_order": "ferrimagnetic"}, "notes_on_the_results": {"notes": ["The field's k-mesh was a little too coarse. So HSE06's response is corrected by half of the change that PBEsol+U shows from that mesh to a converged one, since HSE06's electronic permittivity changed by about that share in our tests. Uncorrected, the mean electronic permittivity is 5.51."]}, "run_times": {"this_property": ["HSE06 single point (64 atoms, 9 k-points, spin-polarised): 3.0 min on 16 vCPUs (Intel Xeon).", "HSE06 DFPT permittivity and Born charges with their ground state (64 atoms, 9 k-points, spin-polarised): 31 min on 32 vCPUs (AMD EPYC).", "PBEsol+U single point (64 atoms, 16 k-points, spin-polarised): 29 s on 4 vCPUs (AMD EPYC).", "PBEsol+U single point (64 atoms, 98 k-points, spin-polarised): 62 s on 16 vCPUs (Intel Xeon).", "PBEsol+U single point with band energies, 3 runs (64 atoms, 98 k-points, spin-polarised): from 49 s (bands at 13 k-points) to 2.5 min (bands at 10 k-points) on 16 vCPUs, summing to 4.7 min.", "PBEsol+U DFPT permittivity and Born charges with their ground state (64 atoms, 9 k-points, spin-polarised): 7.7 min on 16 vCPUs (AMD EPYC).", "PBEsol+U DFPT permittivity and Born charges with their ground state (64 atoms, 50 k-points, 72-point k-mesh for the field's response in a reduced basis, spin-polarised): 13 min on 32 vCPUs (AMD EPYC).", "Together these used 28 vCPU-hours."]}}